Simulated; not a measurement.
{"formula": "Rb3Sb", "space_group": "P6_3/mmc", "property": "band gap under pressure", "method": {"name": "r²SCAN+rVV10, from cells of slightly less and more volume with the shape and atoms relaxed, at 0 K", "program": "dft", "known_error": "In our tests of r²SCAN on nine mostly stiff crystals without moments, the gap's dE/d ln V was on average 1.0 eV from the measured one and its dE/dP 7 meV per GPa, though a soft crystal's error per GPa can be many times that."}, "notes": ["The slopes leave out spin–orbit coupling, which can change them."], "caution": "Some of these results are doubtful; see the notes after them.", "values": {"gap_slope_with_pressure_meV_per_GPa": 79.9, "gap_slope_with_log_volume_eV": -0.96, "least_direct_gap_slope_with_log_volume_eV": -1.35, "hydrostatic_bulk_modulus_GPa": 12.0}, "structure": {"cell": {"a": 6.306, "c": 11.124}, "sites": [["Rb", "2b", 0, 0, 0.25], ["Rb", "4f", "1/3", "2/3", 0.5837], ["Sb", "2c", "1/3", "2/3", 0.25]], "relaxed_in": "r²SCAN+rVV10", "starting_structure": "a calculated one from the Materials Project"}, "ground_state": {"method": "r²SCAN+rVV10", "program": "dft", "energy_above_hull_meV_per_atom": 0, "band_gap_eV": 0.42, "band_gap_with_spin_orbit_eV": 0.39, "magnetic_order": "none"}, "notes_on_the_results": {"notes": ["With 2% less and more volume (steps of 0.02 in ln V), and the shape and atoms relaxed, the pressure changes by +0.25 and −0.23 GPa, which is a bulk modulus of 12.0 GPa. Each 1% of volume changes a by 0.31% and c by 0.37%.", "The r²SCAN+rVV10 gap changes by +19 meV when squeezed and by −19 meV when stretched, so dE/d ln V is −0.96 eV and dE/dP is 79.9 meV per GPa.", "The least direct gap changes by +27 meV when squeezed and by −27 meV when stretched, so its dE/d ln V is −1.35 eV and its dE/dP is 111.8 meV per GPa.", "A slope of under 1 eV in the volume is within the method's error, so even its sign is unsure.", "The remaining notes are on the crystal's structure and ground state.", "In r²SCAN+rVV10, a gap as narrow as this crystal's is often half the real one, or less."]}, "run_times": {"this_property": ["r²SCAN+rVV10 relaxation in a fixed cell, 5 runs (8 atoms, 144 k-points): from 7 s (1 step) to 11 s (3 steps) on 16 vCPUs (AMD EPYC), summing to 44 s.", "r²SCAN+rVV10 single point with band energies, 3 runs (8 atoms, 75 k-points, bands at 34 k-points): 15 to 18 s each on 4 vCPUs (AMD EPYC), summing to 51 s.", "Together these used 15 vCPU-minutes."]}}